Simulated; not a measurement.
{"step": "CH2CCHCH* → CHCHCCH* + H*", "face": "Rh(111)", "about": "Part of a network of reactions for the thermal atomic layer deposition of Rh on itself. The slab was cut from the crystal at rev-vdW-DF2's lattice (a = 3.811 Å), and is 6.6 Å thick, with its lowest 50% of atoms held. In rev-vdW-DF2's tests of this slab with Cl, CO and an adatom, a finer k-mesh than the energies' moved an energy of adsorption by up to 0.01 eV (0.6%), a wider cell (where the site was the same) by 0.04 eV (2.1%), and more held layers by 0.06 eV (3.0%), where the percentages are of those energies' mean size. The clean slab has no moment in rev-vdW-DF2, but r²SCAN+rVV10 has a magnetic state that is 3 meV an atom lower, which isn't used.", "method": "Plane-wave PAW DFT in our DFT code. rev-vdW-DF2 made the structures and vibrations, from starts that learned potentials proposed, and r²SCAN+rVV10, optB88-vdW and RPBE are single points on those structures. optB88-vdW is close kin to rev-vdW-DF2, so their agreement shows little, and RPBE has no dispersion, so it binds large fragments too weakly. A star marks what is adsorbed. Each fragment is alone in its cell on a clean face, where a film that grows is crowded and rough. Energies are electronic, with no zero-point energy unless they say so. The slab is Rh64, with its lowest 32 atoms held, in a cell of 1.01 nm² by 22.5 Å, with a dipole correction. Its k-mesh is 2×2 shifted for structures and 3×3 shifted for energies, which are extrapolated from a Gaussian smearing of 0.2 eV. Each energy had a search for lower electronic states. rev-vdW-DF2's also tested for a magnet, and the other methods have spin only where it found one. Wavenumbers are with the slab held still, so by the reduced mass the stretch of a bond to one of its atoms is too low, by up to about half where that atom is much the lighter. Reactants and products are each at their lowest found, and apart, from runs that aren't among those timed here. Atoms count as bonded within 1.22 times the sum of their covalent radii plus 0.1 Å, and hollows of different stacking aren't told apart.", "search": "The learned potential PET-MAD began 18 scans and 40 guesses with the bonds half made, and refined the lowest, which it also tried at 24 other places. Another learned potential climbed from 32 copies of the lowest tops. DFT tried 1 of the lowest paths, and a lower one may exist. Moves between sites and conformers are taken to be faster than the step. One calculator jumped between all these structures, which is the likely cause of any warning on its trajectory's energy.", "known_errors": ["Against 15 barriers of small molecules on Ru, Rh, Ir and NiAl, derived from measurements (three are those of functionals that match molecular beams, one of them RPBE), the mean absolute error was 0.41 eV (46% of the mean size) in rev-vdW-DF2, 0.50 (55%) in r²SCAN+rVV10, 0.35 (39%) in optB88-vdW and 0.16 (18%) in RPBE. On average rev-vdW-DF2 put the 7 from the gas 0.56 eV (77%) too low, the 5 splittings on the surface 0.29 eV (31%) too low and the 3 recombinations 0.28 eV (22%) too high. In rev-vdW-DF2, 29 differences between them of over 0.2 eV (0.87 on average) were 58% off, and 86% had the right sign. So rev-vdW-DF2 missed our pass mark (0.2 eV and 25%, with differences under 50% off and 85% right in sign). RPBE met it. Trends between faces are barely tested. No measured case had a halogen, a precursor or a large ligand, or was on Mo or a silicide.", "A random 162 steps were searched again on PET-MAD alone, about three times as hard and from another seed. In rev-vdW-DF2 its top was over 0.1 eV lower (about 14% of a typical barrier) in 24, and that much higher in 11. Only 10 of the lower ones were converged saddles that lead to the products, and those were at most 0.5 eV lower.", "As a test of the program alone, VASP made r²SCAN+rVV10 single points on the same structures for 1099 steps of smaller fragments without spin. Its barriers differed from our DFT code's by a mean 0.004 eV (0.6% of their mean size), and by at most 0.03."], "outcome": "The top is a saddle that was converged on DFT's forces, with a negative curvature along its mode. DFT relaxations from its two sides gave the structures before and after it. Those could stop at 0.05 eV/Å, so either may be a shelf and no true minimum.", "top_above_the_reactants_eV": {"rev-vdW-DF2": 0.53, "r²SCAN+rVV10": 0.55, "optB88-vdW": 0.61, "RPBE": 0.59, "range": "0.08 eV, 14% of their mean size (0.08 eV without RPBE)"}, "reaction_energy_eV": {"rev-vdW-DF2": -0.06, "r²SCAN+rVV10": -0.08, "optB88-vdW": 0.01, "RPBE": 0.0, "range": "0.09 eV, of values near zero (0.09 eV without RPBE)", "signs": "too near zero to tell"}, "rates": {"about": "By transition-state theory, at kT/h over the highest in free energy of the top and the two sides, with no tunnelling, diffusion or count of equivalent paths. Where two fragments meet, a constant is per site, and is to be multiplied by both coverages. The adsorbate's atoms vibrate harmonically on a rigid slab, with imaginary modes and those under 50 cm⁻¹ raised to that, which understates the entropy of what is loosely bound.", "°C": [200, 300, 400], "forward": {"rev-vdW-DF2_zero_point_change_to_the_top_eV": -0.13, "rev-vdW-DF2_prefactor_over_the_top_at_300_°C_per_s": "5.4e+12", "log10_rate_constant_per_s": {"rev-vdW-DF2": [8.3, 9.1, 9.7], "r²SCAN+rVV10": [8.2, 9.0, 9.6], "optB88-vdW": [7.6, 8.5, 9.2], "RPBE": [7.8, 8.7, 9.3], "range": [0.7, 0.6, 0.5], "range_without_RPBE": [0.7, 0.6, 0.5]}}, "backward": {"rev-vdW-DF2_zero_point_change_to_the_top_eV": 0.0, "rev-vdW-DF2_prefactor_over_the_top_at_300_°C_per_s": "9.6e+12", "log10_rate_constant_per_s": {"rev-vdW-DF2": [6.6, 7.7, 8.6], "r²SCAN+rVV10": [6.2, 7.4, 8.3], "optB88-vdW": [6.6, 7.7, 8.6], "RPBE": [6.7, 7.8, 8.6], "range": [0.5, 0.4, 0.3], "range_without_RPBE": [0.4, 0.3, 0.3]}}}, "in_rev-vdW-DF2": {"apart": {"CH2CCHCH*": "C to 3 Rh (×2); C to 1 Rh (×2)", "CHCHCCH*": "C to 2 Rh (×3); C to 1 Rh", "H*": "H to 3 Rh"}, "along_the_path": {"before": {"eV_against_the_top_on_the_structures_mesh": -0.44, "parting_C6–H8_Å": 1.1, "bonded": "C to 3 Rh (×2); C to 1 Rh (×2)"}, "top": {"eV_against_the_top_on_the_structures_mesh": 0.0, "parting_C6–H8_Å": 1.55, "bonded": "C to 2 Rh (×3); C to 1 Rh; H to 1 Rh"}, "after": {"eV_against_the_top_on_the_structures_mesh": -0.61, "parting_C6–H8_Å": 3.04, "bonded": "C to 2 Rh (×3); C to 1 Rh; H to 3 Rh"}}, "at_the_top": {"bonds_to_the_slab_Å": {"C1–Rh(s)": [2.03, 2.12], "C3–Rh(s)": [2.23], "C5–Rh(s)": [1.97, 2.23], "C6–Rh(s)": [2.11, 2.12], "H8–Rh(s)": [1.62]}, "own_bonds_Å": {"C1–H2": 1.1, "C1–C3": 1.43, "C3–H4": 1.1, "C3–C5": 1.45, "C5–C6": 1.41, "C6–H7": 1.1}, "bader_charge_e": -0.43, "bader_charges_e": {"C1": -0.21, "H2": 0.05, "C3": -0.05, "H4": 0.05, "C5": -0.18, "C6": -0.19, "H7": 0.08, "H8": 0.02}, "work_function_eV": {"clean": 5.43, "with_it": 4.75}, "d_band_centre_of_the_bonded_atoms_when_clean_eV": -1.77, "largest_move_of_a_slab_atom_Å": 0.21, "wavenumbers_cm-1": "820i 179 244 293 336 381 447 483 506 568 584 763 832 872 960 1078 1109 1177 1258 1371 1880 2968 2987 3016", "structure_Å": "C1 0.00 0.00 1.71; H2 0.83 -0.31 2.36; C3 -1.31 -0.40 2.13; H4 -1.41 -1.08 2.99; C5 -2.50 0.17 1.54; C6 -3.90 0.06 1.74; H7 -4.38 -0.38 2.63; H8 -4.68 1.41 1.80; Rh(s) -0.74 -1.23 0.14; Rh(s) 0.54 1.16 0.14; Rh(s) -2.15 1.28 -0.03; Rh(s) -3.49 -1.19 0.07; Rh(s) -4.84 1.18 0.21"}}, "run_times": ["a search for a fragment's poses with the learned potential PET-MAD (72 atoms): 357 s on 16 vCPUs (Intel Xeon).", "a search for a step's saddles with the learned potential PET-MAD (72 atoms): 702 s on 16 vCPUs (AMD EPYC).", "rev-vdW-DF2 search for a saddle and its ends in our DFT code, with the learned potential PET-MAD choosing the steps (72 atoms): 834 s on 16 vCPUs (Intel Xeon).", "rev-vdW-DF2 relaxation of a slab in our DFT code (64 atoms): 27 s on 16 vCPUs (AMD EPYC).", "rev-vdW-DF2 single point on a slab in our DFT code, with a search for lower electronic states, 3 runs (64 to 72 atoms): 21 to 443 s each on 16 vCPUs (AMD EPYC).", "r²SCAN+rVV10 single point on a slab in our DFT code, with a search for lower electronic states, 2 runs (64 to 72 atoms): 103 to 126 s each on 16 vCPUs (AMD EPYC).", "optB88-vdW single point on a slab in our DFT code, with a search for lower electronic states, 2 runs (64 to 72 atoms): 43 to 55 s each on 16 vCPUs (AMD EPYC).", "RPBE single point on a slab in our DFT code, with a search for lower electronic states, 2 runs (64 to 72 atoms): 26 to 93 s each on 16 vCPUs (AMD EPYC).", "searches for saddles and their ends with a learned potential, and not DFT (72 atoms): 14 s on one shared H100.", "rev-vdW-DF2 force constants of an adsorbate by finite differences in our DFT code, 2 runs (72 atoms): 328 to 1,033 s each on 16 vCPUs (AMD EPYC, Intel Xeon)."]}